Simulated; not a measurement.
{"formula": "NiRhIr4", "space_group": "P4/mmm", "property": "electric field gradients and quadrupole couplings", "method": {"name": "r²SCAN", "program": "dft", "known_error": "In our tests on 74 crystals, 83 quadrupole couplings of various elements lay typically 10% from the measured ones, and within 25% four times in five, though small ones can be far off."}, "notes": ["Spin–orbit coupling is left out, which can move the gradients at and beside Ir. In our tests it moved some heavy elements' by next to nothing, and Bi's in Bi₂Se₃ by over half."], "caution": "Some of these results are doubtful; see the notes after them.", "values": {"sites": null}, "structure": {"cell": {"a": 2.701, "c": 11.131}, "sites": [["Ni", "1a", 0, 0, 0], ["Rh", "1d", 0.5, 0.5, 0.5], ["Ir", "2g", 0, 0, 0.3258], ["Ir", "2h", 0.5, 0.5, 0.157]], "relaxed_in": "r²SCAN", "starting_structure": "a calculated one from the Alexandria database"}, "ground_state": {"method": "r²SCAN", "program": "dft", "energy_above_hull_meV_per_atom": 30, "magnetic_order": "none"}, "notes_on_the_results": {"notes": ["The gradients are for atoms at rest. Vzz is the tensor's principal value of largest size, in 10²¹ V/m², and η its asymmetry. C_Q is the size of eQVzz/h, for ¹⁹¹Ir, which has spin 3/2 and Q = +816 mb (Stone, IAEA, INDC(NDS)-0833, 2021). A site's number counts its element's sites in the structure's order. None is given as a value, since a gradient at Ir didn't settle.", "The gradient at Ir1 didn't settle, since its Vzz of about +0.18 changes by 0.10 on a coarser mesh of k-points.", "At Ir2, Vzz = +4.84 along c and η = 0, so ¹⁹¹Ir has C_Q = 95.5 MHz and its NQR line at 47.7 MHz.", "By Löwdin's projections, Ir2's d orbitals hold 7.90 electrons, and dxy + dx²−y² − (dxz + dyz)/2 − dz² is −0.04, with z along the axis of Vzz. These counts move charge from anions to cations, so they compare only between sites with like neighbours, and to about 0.03 electron. A positive imbalance makes Vzz more positive, but uneven p orbitals, which aren't counted, often outweigh it.", "Vzz at other sites: Ni +3.03, Rh −0.30. Vzz at Rh is unsure, since it changes much with the k-points.", "At another element's site that isn't called unsure, a coarser mesh of k-points may change the gradient by up to a quarter, or by 0.04 × 10²¹ V/m² where it is small."]}, "run_times": {"this_property": ["r²SCAN single point with electric field gradients (6 atoms, 4,840 k-points, 800 eV cutoff): 62 s on 16 vCPUs (AMD EPYC).", "r²SCAN single point with electric field gradients (6 atoms, 2,312 k-points, 800 eV cutoff): 1.8 min on 4 vCPUs (AMD EPYC).", "r²SCAN single point (6 atoms, 1,014 k-points): 19 s on 4 vCPUs (AMD EPYC).", "Together these used 25 vCPU-minutes."]}}